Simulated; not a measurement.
{"title": "Further dissociation, on bare Ge(100), with buckled dimers (p(2×2)): first Hf(NMe₂)₄ dissociates at its bond to NMe₂; and in this step the fragment gives NMe₂ to the face", "sort": "further dissociation", "process": "Steps of this sort occur in chemical vapour and atomic layer deposition. These molecules and this surface are one of many combinations that were calculated for comparison, and need not be a working process.", "equation": "Hf(NMe₂)₃* → Hf(NMe₂)₂* + NMe₂*", "notation": "A star marks what is bound to the surface. NMe₂ is dimethylamido.", "surface": "bare Ge(100), with buckled dimers (p(2×2)), carrying the product of Hf(NMe₂)₄ → Hf(NMe₂)₃* + NMe₂*. Its Hf atom is bonded to three Ge of the face's own", "molecules": ["Hf(NMe₂)₄, tetrakis(dimethylamido)hafnium (TDMAH)"], "series": [{"series": "on several surfaces: first Hf(NMe₂)₄ dissociates at its bond to NMe₂; and in this step the fragment gives NMe₂ to the face", "what_changes": "the surface", "here": "bare Ge(100), with buckled dimers (p(2×2))"}, {"series": "on bare Ge(100), with buckled dimers (p(2×2)): first M(NMe₂)₄ dissociates at its bond to NMe₂; and in this step the fragment gives NMe₂ to the face", "what_changes": "the central atom M", "here": "Hf"}, {"series": "on bare Ge(100), with buckled dimers (p(2×2)): first HfL₄ dissociates at its bond to L; and in this step the fragment gives L to the face", "what_changes": "the ligand L", "here": "NMe₂"}, {"series": "on bare Ge(100), with buckled dimers (p(2×2)): Hf(NMe₂)₄ loses one NMe₂ after another, the first as it arrives from the gas", "what_changes": "the number of ligands already lost", "here": 1}], "method": {"slab": "The slab was cut from the bulk crystal, with 7 atomic layers and an H-capped back. The lowest 2 layers and their H are held. The cell has r²SCAN+rVV10's own lattice constants. The p(2×2) buckling stands in for the real face's closely related c(4×2). For this record DFT relaxed all but the 32 held atoms of the slab's 109 (HfGe₅₆C₈H₄₀N₄), in a periodic cell of 11.31 by 11.31 Å at 90° (1.28 nm²) that is 27.5 Å high.", "dft": "Plane-wave PAW DFT in our DFT code, with a cutoff of 510 eV (around which the plane waves fade out), a 2×2 mesh of k-points shifted from Γ by 0.5 and 0.5 of a step, Gaussian smearing of 0.01 eV and a dipole correction. Structures were converged on r²SCAN+rVV10's own forces, to 0.03 eV/Å unless a doubt says otherwise, by our optimiser, in which a learned potential only chooses the next point. Each energy is then a single point with a search for lower electronic states, magnetic ones included. The values in HSE06-D3(BJ), rev-vdW-DF2 and RPBE are such single points on r²SCAN+rVV10's structures, and not those methods' own minima or saddles. RPBE has no dispersion term, so can put a state that dispersion binds, as it does a large adsorbed molecule, far too high.", "search": "Paths were searched with the potential PET-MAD (PET-MAD-S 1.6, learned from r²SCAN without spin), with D3(BJ) added. From 10 choices of reacting atoms it relaxed 224 poses with the bonds half made, tried to climb from 35 of them to saddles, and drove the bonds from 20 other starts, and found 7 paths, repeats included. The choices were of these sorts: towards a Ge atom bonded to three Ge, with the Hf brought to a Ge atom bonded to three Ge; towards a Ge atom bonded to three Ge. A second learned potential made 124 further searches for saddles. One of the lowest paths was then tried in DFT. Each saddle has a negative curvature in DFT, and was followed down on both sides. A lower path, or another reaction altogether, may exist.", "zero_point_terms": "They are harmonic, from the vibrations of 14 atoms at and around the reacting bonds, with all the others held. Each is for r²SCAN+rVV10's own states, and needn't suit a method whose value is between others.", "warnings": "The optimiser's points go through the program's interface for dynamics, which can warn of a trajectory's energy whenever the search jumps to an unrelated structure. A real change of electronic state at a given structure shows against its single point, and is then listed as a doubt."}, "known_errors": ["This sort of step hasn't been checked against measurements. Where 17 of our saddles' energies from the gas were set against experiments, mostly for small molecules on silicon and metals, r²SCAN+rVV10 was off by 0.38 eV on average (70% of their mean size), and too low in 16. On the same structures the error was 0.30 eV (55%) in rev-vdW-DF2, 0.28 eV (51%) in RPBE.", "In 97 random steps of this kind, searched with one potential, a second search with twice the tries found a path more than 0.1 eV lower, or one with no barrier, in 16, where barriers averaged 0.9 eV. Three slower ones hadn't ended, and neither search can find a mechanism that wasn't among its routes.", "On our structures, mostly of non-metals, VASP's single points repeated 133 of r²SCAN+rVV10's barriers to 0.008 eV on average (1% of their mean size), and 159 reaction energies to 0.012 eV (1%). A finer k-mesh moved such values by under 0.01 eV on average (under 1%), and by 0.17 eV at most.", "Energies are electronic ones, extrapolated to no smearing, with no zero-point, thermal or entropy terms and no spin–orbit coupling. They hold for this slab and coverage, and the slab's size wasn't varied for this case."], "reacting_bonds": {"site_and_mechanism": "towards a Ge atom bonded to three Ge", "bonds_to_form": ["N84–Ge52"], "bonds_to_break": ["Hf73–N84"]}, "outcome": "One saddle was found on the path.", "values": [{"quantity": "barrier", "definition": "The energy of the saddle less that of intermediate 1.", "eV": {"r²SCAN+rVV10": 2.22, "HSE06-D3(BJ)": 2.31, "rev-vdW-DF2": 2.2, "RPBE": 2.36}, "agreement": "The slab's 3 methods with dispersion span 0.11 eV, or 5% of r²SCAN+rVV10's value.", "zero_point_term_to_add_eV": {"r²SCAN+rVV10": -0.02}}, {"quantity": "reverse barrier", "definition": "The energy of the saddle less that of the path's end.", "eV": {"r²SCAN+rVV10": 0.13, "HSE06-D3(BJ)": 0.14, "rev-vdW-DF2": 0.07, "RPBE": 0.1}, "agreement": "The slab's 3 methods with dispersion span 0.07 eV, or 54% of r²SCAN+rVV10's value.", "zero_point_term_to_add_eV": {"r²SCAN+rVV10": -0.01}}, {"quantity": "reaction energy", "definition": "The energy of the path's end less that of the surface before the step. It's negative where the step releases energy. The product is the minimum in which this path ends, and may not be the lowest.", "eV": {"r²SCAN+rVV10": 2.01, "HSE06-D3(BJ)": 2.13, "rev-vdW-DF2": 2.0, "RPBE": 2.13}, "agreement": "The slab's 3 methods with dispersion agree on the sign, and span 0.13 eV, or 6% of r²SCAN+rVV10's value. RPBE, without dispersion, has the same sign as r²SCAN+rVV10.", "zero_point_term_to_add_eV": {"r²SCAN+rVV10": -0.02}}, {"quantity": "reaction energy to the lowest product found", "definition": "The same equation's energy, to the lowest product of a separate search over sites and conformers, which a learned potential proposed and DFT relaxed. No path to that product was calculated. This case's series take this value. Its route or site, before it relaxed: towards a Ge atom bonded to three Ge. In it Ge52 is bonded to N84, Ge45, Ge44 and Ge49; Hf73 is bonded to N93, N102, H90, H109, C103, Ge50 and Ge47; N84 is bonded to C85, C83 and Ge52.", "eV": {"r²SCAN+rVV10": 1.25, "HSE06-D3(BJ)": 1.33, "rev-vdW-DF2": 1.23, "RPBE": 1.42}, "agreement": "The slab's 3 methods with dispersion agree on the sign, and span 0.10 eV, or 8% of r²SCAN+rVV10's value. RPBE, without dispersion, has the same sign as r²SCAN+rVV10."}], "rate_constants": {"about": "log₁₀ of rates in s⁻¹ over one saddle at one site, by harmonic transition-state theory. Each takes its method's energies, and r²SCAN+rVV10's quantum vibrations of the atoms that the zero-point terms cover, with those under 50 cm⁻¹ raised to that. The spread is that of the methods with dispersion. It isn't the whole error, since tunnelling, other paths, anharmonic motion and the other atoms' entropy are left out. None is given where a barrier is too low for the theory, or from a molecule that the method binds by under 3kT. They haven't been checked against measurements, and aren't rates of growth or etching.", "tables": [{"of": "From intermediate 1 over the saddle.", "rates": [{"celsius": 100, "log10_per_second": {"r²SCAN+rVV10": -17.8, "HSE06-D3(BJ)": -19.1, "rev-vdW-DF2": -17.5, "RPBE": -19.7}, "spread_in_decades": 1.6}, {"celsius": 200, "log10_per_second": {"r²SCAN+rVV10": -11.6, "HSE06-D3(BJ)": -12.6, "rev-vdW-DF2": -11.3, "RPBE": -13.0}, "spread_in_decades": 1.3}, {"celsius": 300, "log10_per_second": {"r²SCAN+rVV10": -7.5, "HSE06-D3(BJ)": -8.3, "rev-vdW-DF2": -7.3, "RPBE": -8.7}, "spread_in_decades": 1.0}, {"celsius": 400, "log10_per_second": {"r²SCAN+rVV10": -4.7, "HSE06-D3(BJ)": -5.4, "rev-vdW-DF2": -4.5, "RPBE": -5.7}, "spread_in_decades": 0.9}]}, {"of": "Backwards from the path's end over the saddle.", "rates": [{"celsius": 100, "log10_per_second": {"r²SCAN+rVV10": 10.7, "HSE06-D3(BJ)": 10.6, "rev-vdW-DF2": 11.5, "RPBE": 11.2}, "spread_in_decades": 0.9}, {"celsius": 200, "log10_per_second": {"r²SCAN+rVV10": 11.1, "HSE06-D3(BJ)": 11.0, "rev-vdW-DF2": 11.7, "RPBE": 11.4}, "spread_in_decades": 0.7}, {"celsius": 300, "log10_per_second": {"r²SCAN+rVV10": 11.3, "HSE06-D3(BJ)": 11.2, "rev-vdW-DF2": 11.8, "RPBE": 11.6}, "spread_in_decades": 0.6}, {"celsius": 400, "log10_per_second": {"r²SCAN+rVV10": 11.5, "HSE06-D3(BJ)": 11.4, "rev-vdW-DF2": 11.9, "RPBE": 11.7}, "spread_in_decades": 0.5}]}]}, "notes": ["Where two minima follow each other on the path, the saddle between them wasn't located. They can differ in conformation or in bonding."], "states": {"about": "All of these are r²SCAN+rVV10's, unless a key names another method. An atom's number is its place in the cell, and a bonded neighbour is any atom within about 1.3 times the sum of the covalent radii, which at a saddle can be a mere contact. Energies count from the surface before the step, with any arriving gas far away. An imaginary wavenumber is from DFT's curvature along a direction that the optimiser's model gave, so its size is a lower limit. Bader's charges are left out where their basins were doubtful, and on a slab with covalent bonds between like atoms, where their signs can mislead. Löwdin's are on another scale, and are too positive by the electrons that their orbitals miss, as their mean shows. A slab's gap and edges are those of the whole thin slab at its k-points, surface states and underside included, so they aren't the material's own. Those points omit Γ, so they can overstate even the slab's gap, and serve only to compare states. The dipole is the whole cell's, and is positive where its positive end is on top.", "in_order": [{"state": "the surface before the step", "is": "a minimum", "energy_eV": 0.0, "lengths_Å": {"N84–Ge52": 4.39, "Hf73–N84": 1.99}, "bonded_neighbours_Å": {"Ge52": "Ge49 2.48, Ge44 2.52, Ge45 2.52", "Hf73": "N93 1.99, N84 1.99, N102 2.22, Ge50 2.69, Ge47 3.22, C101 2.79, C85 2.83", "N84": "C83 1.44, C85 1.46, Hf73 1.99"}, "loewdin_charges_e": {"Ge52": -0.2, "Hf73": 1.15, "N84": -0.36, "mean of all atoms": 0.03}, "gap_eV": {"r²SCAN+rVV10": 0.6, "HSE06-D3(BJ)": 0.96}, "band_edges_from_the_vacuum_eV": {"r²SCAN+rVV10": {"highest_filled": -3.73, "lowest_empty": -3.14}, "HSE06-D3(BJ)": {"highest_filled": -3.92, "lowest_empty": -2.96}}, "dipole_e_Å": 0.75}, {"state": "the path's start", "is": "a minimum", "energy_eV": 0.0, "lengths_Å": {"N84–Ge52": 4.36, "Hf73–N84": 1.99}}, {"state": "intermediate 1", "is": "a minimum", "energy_eV": -0.08, "lengths_Å": {"N84–Ge52": 4.73, "Hf73–N84": 2.0}, "bonded_neighbours_Å": {"Ge52": "Ge45 2.43, Ge44 2.44, Ge49 2.49", "Hf73": "N93 1.99, N84 2.00, N102 2.21, Ge50 2.70, Ge47 3.19, C85 2.80, C101 2.86", "N84": "C83 1.44, C85 1.46, Hf73 2.00"}, "loewdin_charges_e": {"Ge52": 0.16, "Hf73": 1.15, "N84": -0.37, "mean of all atoms": 0.03}, "gap_eV": {"r²SCAN+rVV10": 0.82, "HSE06-D3(BJ)": 1.18}, "dipole_e_Å": 0.75}, {"state": "the saddle", "is": "a saddle", "energy_eV": 2.14, "lengths_Å": {"N84–Ge52": 2.0, "Hf73–N84": 3.2}, "angles_deg": {"Hf73–N84–Ge52": 128}, "imaginary_wavenumber_per_cm": 69, "bonded_neighbours_Å": {"Ge52": "N84 2.00, Ge44 2.44, Ge45 2.53, Ge49 2.64", "Hf73": "N93 2.00, N102 2.17, H91 2.20, H89 2.27, C85 2.56, C94 2.74, Ge50 2.70, Ge47 2.89", "N84": "C85 1.43, C83 1.46, Ge52 2.00"}, "loewdin_charges_e": {"Ge52": 0.28, "Hf73": 1.16, "N84": -0.41, "mean of all atoms": 0.03}, "gap_eV": {"r²SCAN+rVV10": 0.69, "HSE06-D3(BJ)": 1.01}, "dipole_e_Å": 0.96, "other_bonds_since_the_reactants": "Hf73–H91 formed"}, {"state": "the path's end", "is": "a minimum", "energy_eV": 2.01, "lengths_Å": {"N84–Ge52": 1.95, "Hf73–N84": 3.72}, "bonded_neighbours_Å": {"Ge52": "N84 1.95, Ge44 2.46, Ge45 2.52, Ge49 2.59", "Hf73": "N93 1.99, N102 2.15, H91 2.22, H89 2.30, C94 2.63, C85 2.68, C101 2.73, Ge50 2.67, Ge47 2.88", "N84": "C85 1.42, C83 1.46, Ge52 1.95"}, "loewdin_charges_e": {"Ge52": 0.3, "Hf73": 1.15, "N84": -0.4, "mean of all atoms": 0.03}, "gap_eV": {"r²SCAN+rVV10": 0.65, "HSE06-D3(BJ)": 0.98}, "dipole_e_Å": 0.99, "other_bonds_since_the_reactants": "Hf73–H91 formed"}]}, "structures": {"about": "Positions in Å of the reacting groups and the atoms that hold them, with the vacuum along +z. The slab is periodic in its plane, so two bonded atoms may be printed a cell apart. The minima and saddles are r²SCAN+rVV10's.", "the path's start": "Ge44 7.08 1.55 14.04; Ge45 9.76 4.25 14.05; Ge47 9.95 -1.56 13.97; Ge49 6.30 4.94 14.82; Ge50 9.04 -3.43 15.40; Ge52 8.00 3.31 15.58; Hf73 9.37 -1.40 17.13; C83 7.06 0.69 17.97; N84 7.60 -0.57 17.53; C85 6.59 -1.62 17.59; H89 7.02 -2.61 17.34; H91 6.14 -1.69 18.59; N93 9.78 -2.18 18.91; C94 11.04 -2.89 19.04; C101 10.42 1.16 16.77; N102 11.15 -0.10 16.92", "the saddle": "Ge44 6.90 1.51 13.71; Ge45 9.77 4.24 14.18; Ge47 9.95 -1.48 13.94; Ge49 6.03 5.17 15.77; Ge50 8.91 -3.26 15.43; Ge52 7.72 3.22 15.25; Hf73 9.38 -0.93 16.72; C83 7.85 2.61 18.10; N84 8.07 2.00 16.80; C85 7.43 0.72 16.77; H89 7.61 0.17 15.81; H91 7.70 0.12 17.68; N93 9.10 -1.48 18.61; C94 10.02 -2.60 18.79; C101 11.17 1.39 17.04; N102 11.36 -0.07 16.97", "the path's end": "Ge44 6.92 1.52 13.80; Ge45 9.77 4.26 14.15; Ge47 9.95 -1.48 13.94; Ge49 5.99 5.25 15.72; Ge50 8.92 -3.31 15.41; Ge52 7.69 3.35 15.26; Hf73 9.49 -1.07 16.76; C83 7.53 2.93 18.14; N84 8.00 2.34 16.89; C85 7.73 0.95 16.89; H89 8.03 0.49 15.91; H91 8.25 0.47 17.77; N93 9.09 -1.55 18.64; C94 10.08 -2.60 18.81; C101 10.95 1.22 16.99; N102 11.42 -0.17 16.98"}, "run_times": ["search for the lowest product with the learned potential PET-MAD and D3(BJ), 2 runs (109 atoms): 604 to 898 s each on 16 vCPUs (AMD EPYC).", "first guesses at the step's saddles with the learned potential PET-MAD and D3(BJ), 2 runs (109 atoms): 484 to 737 s each on 16 vCPUs (AMD EPYC, Intel Xeon).", "relaxations with a learned potential, and not DFT, 2 runs (109 atoms): 32 to 65 s each on one shared H100.", "checks of the proposed structures with the learned potential PET-MAD and D3(BJ), 2 runs (109 atoms): 23 to 36 s each on 8 vCPUs (AMD EPYC).", "r²SCAN+rVV10 relaxation in our DFT code, with the learned potential PET-MAD choosing the steps, 11 runs (72 to 109 atoms): 51 to 558 s each on 16 vCPUs (AMD EPYC, Intel Xeon).", "r²SCAN+rVV10 single point in our DFT code, with a search for lower electronic states, 15 runs (72 to 109 atoms): 140 to 1,052 s each on 16 vCPUs (AMD EPYC, AMD EPYC 9755, Intel Xeon, Intel Xeon 6975P-C).", "r²SCAN+rVV10 relaxation of a molecule in our DFT code, with the learned potential PET-MAD choosing the steps (37 atoms): 147 s on 16 vCPUs (AMD EPYC).", "r²SCAN+rVV10 single point of a molecule in our DFT code, with a search for lower electronic states (37 atoms): 45 s on 16 vCPUs (AMD EPYC).", "search for the step's paths with the learned potential PET-MAD and D3(BJ) (109 atoms): 4,747 s on 16 vCPUs (AMD EPYC).", "searches for saddles and their ends with a learned potential, and not DFT, 2 runs (109 atoms): 50 to 368 s each on one shared H100.", "r²SCAN+rVV10 search for saddles and their ends in our DFT code, with the learned potential PET-MAD choosing the steps (109 atoms): 10,335 s on 16 vCPUs (Intel Xeon 6975P-C).", "rev-vdW-DF2 single point in our DFT code, with a search for lower electronic states, 2 runs (109 atoms): 139 to 481 s each on 16 vCPUs (AMD EPYC, Intel Xeon).", "RPBE single point in our DFT code, with a search for lower electronic states, 2 runs (109 atoms): 145 to 183 s each on 16 vCPUs (AMD EPYC).", "HSE06-D3(BJ) single point in our DFT code, with a search for lower electronic states, 2 runs (109 atoms): 698 to 804 s each on 16 vCPUs (AMD EPYC).", "rev-vdW-DF2 single points on 3 structures in our DFT code, with a search for lower electronic states (109 atoms): 411 s on 16 vCPUs (AMD EPYC).", "RPBE single points on 3 structures in our DFT code, with a search for lower electronic states (109 atoms): 402 s on 16 vCPUs (AMD EPYC).", "HSE06-D3(BJ) single points on 3 structures in our DFT code, with a search for lower electronic states (109 atoms): 2,194 s on 16 vCPUs (AMD EPYC).", "r²SCAN+rVV10 force constants by finite differences in our DFT code, 4 runs (109 atoms): 1,238 to 3,704 s each on 16 vCPUs (AMD EPYC, Intel Xeon)."]}